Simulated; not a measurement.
{"material": "HfSi on ZnO(10-10)", "family": "contacts to zinc oxide and gallium oxide", "design": {"semiconductor": "ZnO", "face": "(10-10)", "contact": "HfSi"}, "name": "HfSi on ZnO(10-10)", "semiconductor": "ZnO", "semiconductor_face": "(10-10)", "contact": "HfSi", "contact_structure": "FeB type", "contact_space_group": "Pnma", "spin": "none, so any magnetic order is left out", "terminating_element": null, "segregated_element": null, "method": "Periodic cells of alternating semiconductor and contact, each with two interfaces and its own orientation of the contact, which takes the strain. The learned potential PET-MAD chose each cell's endings and arrangement. Our DFT code then relaxed all but the semiconductor's middle in r²SCAN (PAW, 480 eV). A barrier joins r²SCAN's Fermi level to the bulk's HSE06 band edges through the electrostatic potential in that middle, with spin–orbit coupling in the valence edge. It and the interface energy are means of the cell's two interfaces. The interface energy is against the bulk semiconductor and the strained contact, whose strain energy is the learned potential's, at the chemical potentials given, which are in the middle of any range that is left free, and against the pure element for any added atoms. That with no reservoir has each cell at the potentials that favour it least, of those that the two crystals allow. A relaxation has settled once its forces are under 0.12 eV/Å and the next step promises under 0.03 eV, or once they are under 0.35 eV/Å and two steps have gained under 0.03 eV.", "check_against_measurements": {"summary": "This method failed its comparison with measurements on such contacts. Against published electron barriers of 28 contacts on ZnO and β-Ga₂O₃, it was 0.57 eV off (root mean square), and 0.28 eV too low on average. The difference between two contacts was 0.75 eV off, which is worse than the 0.25 eV of predicting none, as it makes barriers vary with the metal far more than measured ones do. Compounds and interface energies are unchecked. That comparison came before the search was made to favour stoichiometric faces, and a rerun of most of its cases was still worse than predicting none. The calculated gaps of ZnO and β-Ga₂O₃ are only 2.50 and 4.19 eV, against a measured 3.35 (as quoted in Allen's thesis, University of Canterbury, 2008) and 4.88 (as quoted by Mock et al., Physical Review B 96, 245205, 2017), so hole barriers are probably too low. So these values are this method's, and aren't known to be a real contact's.", "properties": {}}, "notes": ["every interface is clean and at 0 K; the search lets the outer 3 to 4 Å of each crystal mix, which for a reactive metal can take up most or all of the contact, as that may be only 11 Å thick", "the search is short and can miss the lowest arrangement, and the barriers have no image lowering or band bending", "the k-mesh is shifted to leave out the zone's centre, so states at a band's very edge aren't sampled; a negative barrier means that the Fermi level lies in the band, and its size is rough", "VASP supplied the band edges' small steps from the k-mesh to the true extrema, and the spin–orbit shift", "in choosing the cells, any more or less O than a stoichiometric face has was priced at whichever end of the semiconductor's range of chemical potentials favours it least"], "caution": "Some of these results are doubtful; see the notes after them.", "electron_barrier_eV": -0.2, "hole_barrier_eV": 2.7, "hse06_band_gap_eV": 2.5, "interface_energy_J_per_m2": -0.02, "interface_energy_with_no_reservoir_J_per_m2": 0.79, "values_are": "means over the cells", "cells_without_a_result": 0, "barrier_standard_error_eV": 0.38, "barrier_standard_error_is": "from the difference between a cell's two interfaces", "chemical_potentials_against_the_elements_eV": {"Zn": -1.64, "O": -1.64, "Hf": -0.86, "Si": -0.86}, "cells": [{"contact_face": "(010)", "contact_strains_percent": [-0.0, -5.7], "area_angstrom2": 33.8, "formula": "Hf20O32Si16Zn32", "electron_barrier_eV": -0.2, "hole_barrier_eV": 2.7, "interface_energy_J_per_m2": -0.02, "rough_electron_barriers_at_the_semiconductors_upper_and_lower_faces_from_the_field_in_its_middle_eV": [0.18, -0.57], "k_mesh": [6, 4, 1], "largest_force_eV_per_angstrom": 0.061, "relaxation_settled": true, "thickest_mixed_layer_angstrom": 1.0, "contact_atoms": 36, "contact_atoms_over_3.6_angstrom_from_the_semiconductors": 24, "structure_from_the_learned_potential": {"lattice_angstrom": [[0.0, 5.226, 0.0], [-6.478, 0.0, 0.0], [-0.496, 1.462, 40.542]], "species": ["Si", "Hf", "Si", "Hf", "Hf", "Si", "Hf", "Si", "Zn", "O", "Zn", "O", "Hf", "Hf", "Zn", "Zn", "O", "O", "O", "O", "Zn", "Zn", "Zn", "O", "Zn", "O", "Zn", "O", "Zn", "O", "Zn", "O", "Zn", "O", "Zn", "O", "Zn", "O", "Zn", "O", "Zn", "O", "Zn", "O", "Zn", "O", "Zn", "O", "Zn", "O", "Zn", "O", "Zn", "O", "Zn", "Zn", "O", "O", "Zn", "Zn", "O", "O", "O", "O", "Zn", "Zn", "Zn", "O", "Zn", "O", "Hf", "Zn", "Zn", "Hf", "O", "O", "Si", "Si", "Hf", "Hf", "Hf", "Hf", "Si", "Si", "Hf", "Si", "Hf", "Si", "Hf", "Hf", "Si", "Si", "Hf", "Si", "Hf", "Si", "Hf", "Hf", "Si", "Si"], "cartesian_positions_angstrom": [[-0.236, 3.353, -14.107], [-5.849, 0.785, -14.078], [-3.455, 2.132, -14.047], [-2.639, 4.716, -14.012], [-4.926, 3.382, -12.158], [-0.726, 4.778, -12.133], [-1.617, 2.167, -12.112], [-3.997, 0.811, -11.968], [-6.075, 0.874, -10.312], [-2.071, 3.182, -10.166], [-2.258, 5.296, -10.038], [-4.755, 3.668, -10.06], [-0.173, 3.354, -9.478], [-3.601, 2.226, -9.366], [-6.441, 0.282, -7.664], [-3.176, 5.193, -7.659], [-3.298, 3.108, -7.547], [-0.037, 3.246, -7.485], [-4.802, 0.596, -6.59], [-1.575, 0.596, -6.56], [-1.659, 2.558, -6.485], [-4.908, 2.577, -6.456], [-4.858, 0.023, -4.663], [-4.861, 3.263, -4.683], [-1.616, 0.009, -4.657], [-1.626, 3.251, -4.699], [0.0, 2.62, -3.74], [0.0, 0.64, -3.74], [-3.239, 2.62, -3.74], [-3.239, 0.64, -3.74], [-3.239, 0.008, -1.87], [-3.239, 3.253, -1.87], [0.0, 0.008, -1.87], [0.0, 3.253, -1.87], [-4.858, 2.62, -0.935], [-4.858, 0.64, -0.935], [-1.619, 2.62, -0.935], [-1.619, 0.64, -0.935], [-1.619, 0.008, 0.935], [-1.619, 3.253, 0.935], [-4.858, 0.008, 0.935], [-4.858, 3.253, 0.935], [-3.239, 2.62, 1.87], [-3.239, 0.64, 1.87], [0.0, 2.62, 1.87], [0.0, 0.64, 1.87], [0.0, 0.008, 3.74], [0.0, 3.253, 3.74], [-3.239, 0.008, 3.74], [-3.239, 3.253, 3.74], [-1.619, 2.615, 4.654], [-1.62, 0.631, 4.703], [-4.858, 2.613, 4.633], [-4.858, 0.636, 4.679], [-4.859, 5.219, 6.52], [-1.621, 5.222, 6.56], [-4.858, 3.246, 6.508], [-1.617, 3.24, 6.543], [-6.458, 2.599, 7.413], [-3.254, 2.604, 7.414], [-3.256, 0.622, 7.518], [-6.462, 0.618, 7.521], [-6.429, 3.224, 9.291], [-3.299, 3.236, 9.288], [-6.385, 5.211, 9.347], [-3.337, 5.219, 9.347], [-1.64, 2.736, 10.137], [-1.626, 0.628, 10.227], [-4.883, 2.784, 10.527], [-4.854, 0.616, 10.544], [-1.521, 0.67, 12.234], [-0.516, 3.388, 12.314], [-3.067, 3.208, 12.335], [-4.922, 5.144, 12.541], [-6.224, 1.522, 12.822], [-3.342, 1.183, 12.901], [-0.78, 4.634, 14.691], [-3.948, 3.593, 14.781], [-6.318, 2.072, 14.878], [-3.071, 0.959, 15.014], [-5.362, 4.852, 16.741], [-2.107, 3.552, 16.803], [-4.526, 2.224, 16.84], [-1.247, 0.982, 16.876], [-3.127, 0.945, 18.76], [-3.961, 3.608, 18.74], [-6.356, 2.245, 18.786], [-0.699, 4.811, 18.746], [-2.108, 3.56, 20.678], [-5.346, 4.859, 20.689], [-4.513, 2.207, 20.693], [-1.283, 0.983, 20.695], [-3.123, 0.946, 22.617], [-3.951, 3.596, 22.608], [-6.361, 2.243, 22.622], [-0.713, 4.819, 22.615], [-2.115, 3.558, 24.536], [-5.337, 4.86, 24.538], [-4.508, 2.207, 24.553], [-1.292, 0.991, 24.558]]}, "structure_relaxed_in_r2scan": {"lattice_angstrom": [[0.0, 5.226, 0.0], [-6.478, 0.0, 0.0], [-0.466, 1.39, 40.537]], "species": ["Si", "Hf", "Si", "Hf", "Hf", "Si", "Hf", "Si", "Zn", "O", "Zn", "O", "Hf", "Hf", "Zn", "Zn", "O", "O", "O", "O", "Zn", "Zn", "Zn", "O", "Zn", "O", "Zn", "O", "Zn", "O", "Zn", "O", "Zn", "O", "Zn", "O", "Zn", "O", "Zn", "O", "Zn", "O", "Zn", "O", "Zn", "O", "Zn", "O", "Zn", "O", "Zn", "O", "Zn", "O", "Zn", "Zn", "O", "O", "Zn", "Zn", "O", "O", "O", "O", "Zn", "Zn", "Zn", "O", "Zn", "O", "Hf", "Zn", "Zn", "Hf", "O", "O", "Si", "Si", "Hf", "Hf", "Hf", "Hf", "Si", "Si", "Hf", "Si", "Hf", "Si", "Hf", "Hf", "Si", "Si", "Hf", "Si", "Hf", "Si", "Hf", "Hf", "Si", "Si"], "cartesian_positions_angstrom": [[-0.267, 3.392, -14.098], [-5.877, 0.828, -14.081], [-3.486, 2.202, -14.032], [-2.66, 4.776, -13.996], [-4.94, 3.436, -12.138], [-0.759, 4.815, -12.143], [-1.642, 2.229, -12.068], [-4.02, 0.845, -11.948], [-6.114, 0.914, -10.401], [-2.072, 3.119, -10.083], [-2.251, 5.253, -10.111], [-4.765, 3.647, -10.041], [-0.169, 3.4, -9.428], [-3.648, 2.153, -9.371], [-6.396, 0.43, -7.766], [-3.127, 5.164, -7.666], [-3.298, 3.091, -7.545], [-0.047, 3.219, -7.454], [-4.778, 0.614, -6.596], [-1.53, 0.61, -6.565], [-1.679, 2.564, -6.491], [-4.896, 2.597, -6.464], [-4.86, 0.031, -4.707], [-4.861, 3.268, -4.664], [-1.609, 0.015, -4.696], [-1.629, 3.253, -4.68], [0.0, 2.62, -3.74], [0.0, 0.64, -3.74], [-3.239, 2.62, -3.74], [-3.239, 0.64, -3.74], [-3.239, 0.008, -1.87], [-3.239, 3.253, -1.87], [0.0, 0.008, -1.87], [0.0, 3.253, -1.87], [-4.858, 2.62, -0.935], [-4.858, 0.64, -0.935], [-1.619, 2.62, -0.935], [-1.619, 0.64, -0.935], [-1.619, 0.008, 0.935], [-1.619, 3.253, 0.935], [-4.858, 0.008, 0.935], [-4.858, 3.253, 0.935], [-3.239, 2.62, 1.87], [-3.239, 0.64, 1.87], [0.0, 2.62, 1.87], [0.0, 0.64, 1.87], [0.0, 0.008, 3.74], [0.0, 3.253, 3.74], [-3.239, 0.008, 3.74], [-3.239, 3.253, 3.74], [-1.62, 2.617, 4.676], [-1.619, 0.631, 4.698], [-4.858, 2.614, 4.65], [-4.859, 0.638, 4.664], [-4.863, 5.226, 6.527], [-1.621, 5.23, 6.586], [-4.857, 3.254, 6.499], [-1.619, 3.248, 6.54], [-6.457, 2.614, 7.447], [-3.258, 2.625, 7.454], [-3.265, 0.642, 7.498], [-6.457, 0.631, 7.51], [-6.421, 3.27, 9.28], [-3.294, 3.293, 9.289], [-6.361, 5.25, 9.381], [-3.382, 5.271, 9.366], [-1.635, 2.812, 10.176], [-1.64, 0.691, 10.155], [-4.883, 2.828, 10.57], [-4.858, 0.69, 10.538], [-1.537, 0.626, 12.148], [-0.5, 3.367, 12.312], [-3.062, 3.167, 12.389], [-4.936, 5.112, 12.632], [-6.271, 1.477, 12.773], [-3.342, 1.145, 12.886], [-0.787, 4.626, 14.704], [-3.941, 3.55, 14.812], [-6.325, 2.065, 14.834], [-3.068, 0.937, 15.005], [-5.361, 4.852, 16.714], [-2.1, 3.549, 16.805], [-4.529, 2.223, 16.82], [-1.23, 0.98, 16.85], [-3.12, 0.964, 18.723], [-3.968, 3.63, 18.737], [-6.353, 2.236, 18.772], [-0.697, 4.795, 18.74], [-2.108, 3.572, 20.666], [-5.346, 4.851, 20.677], [-4.506, 2.186, 20.685], [-1.283, 1.008, 20.683], [-3.121, 0.958, 22.623], [-3.951, 3.619, 22.608], [-6.355, 2.23, 22.623], [-0.716, 4.797, 22.617], [-2.116, 3.564, 24.54], [-5.337, 4.84, 24.552], [-4.494, 2.188, 24.559], [-1.285, 1.003, 24.55]]}}], "notes_on_the_results": {"notes": ["at electron barriers under 0.37 eV the Fermi level is inside r²SCAN's own conduction band, whose electrons may hold the barrier up", "a negative interface energy may mean that the two crystals gain by reacting, or may come from where a free chemical potential was put in its range. The barrier is that of the arrangements found, and another search could give a different one", "the search could add or remove atoms at the chemical potentials given, as if from a reservoir, and the interface energy includes what that gained; had the two crystals been their only source, with pure elements left over, the same cells would give 0.79 J/m², or less if those elements reacted in turn"]}, "run_times": ["structure search with the learned potential PET-MAD (100 atoms): 429 s on 16 vCPUs (AMD EPYC).", "r²SCAN relaxation in our DFT code (100 atoms): 287 s on 16 vCPUs (Intel Xeon).", "r²SCAN single point in our DFT code (100 atoms): 356 s on 16 vCPUs (AMD EPYC)."]}